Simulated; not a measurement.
{"formula": "Sc2Rh5B4", "space_group": "Fmmm", "property": "relaxed structure and formation energy", "method": {"name": "r²SCAN", "program": "dft", "known_error": "On alloys and other crystals with few anions or none in our tests, it missed measured formation enthalpies by 0.05 eV per atom and volumes by 1.5% on average. Its competing phases and elements may have used any of our builds. Put on one zero, their energies agreed within 0.13 meV per atom in nine of ten, but about one magnetic run in fifty ended in another state."}, "notes": ["A learned potential took the relaxation's first steps, and DFT finished it. No distortion of lower symmetry was looked for, except any that an order of spins or orbitals brings, so the crystal may be unstable against one.", "The hull is built from a list of measured and predicted phases of these elements, in the same method. Most of those were relaxed by a learned potential and then loosely by DFT, which in a few left the potential's cell as it was.", "In our tests the cohesive energies of 22 transition metals missed by 0.4 eV per atom on average, and a compound carries its elements' errors in proportion.", "The states at the Fermi level are averaged over about 0.1 eV.", "A label such as Rh1 counts that element's sites, in the structure's order.", "The formation energy is relative to hcp Sc (ferromagnetic in r²SCAN, unlike the real metal; the moments lower that metal by about 40 meV per Sc atom), fcc Rh and α-rhombohedral B.", "Our list of phases has no other structure of this formula, so none was compared."], "values": {"formation_energy_eV_per_atom": -0.706, "energy_above_hull_meV_per_atom": 47, "cohesive_energy_eV_per_atom": 6.16, "band_gap_eV": 0.0, "states_at_fermi_level_per_eV_per_atom": 0.33, "unenhanced_sommerfeld_coefficient_mJ_per_K2_per_mol_of_atoms": 0.78, "density_g_per_cm3": 7.65, "volume_Å3_per_atom": 12.78, "magnetic_order": "none", "dimensions_of_bonding": 3, "is_polar": false, "nearest_neighbours_Å": {"Rh–B": 2.07, "Sc–B": 2.88}, "neighbours": {"Sc": "8 B (2 at 2.88, 4 at 3.02 and 2 at 3.29 Å), 10 Rh (4 at 2.97, 2 at 3.10 and 4 at 3.12 Å) and 3 Sc (1 at 3.13 and 2 at 3.64 Å)", "Rh1": "4 B at 2.08 Å, 4 Rh at 2.70 Å and 4 Sc at 3.10 Å", "Rh2": "4 B at 2.23 Å, 6 Rh (2 at 2.67, 2 at 2.70 and 2 at 2.80 Å) and 4 Sc at 3.12 Å", "Rh3": "4 B at 2.07 Å, 4 Rh (2 at 2.67 and 2 at 2.80 Å) and 4 Sc at 2.97 Å [RhB₄ tetrahedron, angles 100 to 126°]", "B": "5 Rh (2 at 2.07, 1 at 2.08 and 2 at 2.23 Å) and 3 Sc (1 at 2.88 and 2 at 3.02 Å)"}, "lowest_mixture_of_other_formulas": [{"formula": "ScRh3B", "space_group": "Pm-3m", "share_of_atoms": 0.606, "formation_energy_eV_per_atom": -0.801, "structure_is_from": "the Materials Project"}, {"formula": "Sc2RhB6", "space_group": "Pbam", "share_of_atoms": 0.273, "formation_energy_eV_per_atom": -0.787, "structure_is_from": "the Materials Project"}, {"formula": "RhB", "space_group": "P6_3/mmc", "share_of_atoms": 0.121, "formation_energy_eV_per_atom": -0.435, "structure_is_from": "the Materials Project"}], "energy_above_that_mixture_meV_per_atom": 47}, "structure": {"cell": {"a": 5.348, "b": 9.396, "c": 11.193}, "sites": [["Sc", "8i", 0, 0, 0.3604], ["Rh", "4a", 0, 0, 0], ["Rh", "8e", 0.25, 0.25, 0], ["Rh", "8f", 0.25, 0.25, 0.25], ["B", "16m", 0, 0.1504, 0.1362]], "relaxed_in": "r²SCAN", "before_relaxation": {"source": "a calculated one from the Alexandria database", "space_group": "Fmmm", "cell": {"a": 5.382, "b": 9.471, "c": 11.249}, "sites": [["Sc", "8i", 0, 0, 0.3587], ["Rh", "4a", 0, 0, 0], ["Rh", "8e", 0.25, 0.25, 0], ["Rh", "8f", 0.25, 0.25, 0.25], ["B", "16m", 0, 0.1493, 0.1366]]}}, "notes_on_the_results": {"notes": ["No lower state came from starting with parallel or opposed spins."]}, "run_times": {"relaxation_and_ground_state": ["The learned potential PET-MAD, first guess at the structure, which DFT may not use (11 atoms): 15 s on 4 vCPUs (AMD EPYC).", "r²SCAN single point, 6 runs (11 atoms): from 6 s (60 k-points, spin-polarised) to 33 s (240 k-points, spin-polarised, light settings) on 4 vCPUs, summing to 1.7 min.", "r²SCAN single point, 5 runs: from 4 s (11 atoms, 9×9×9 k-mesh) to 17 s (22 atoms, 120 k-points, spin-polarised, light settings) on 16 vCPUs, summing to 54 s.", "r²SCAN relaxation (11 atoms, 256 k-points, 6 steps): 8 s on 16 vCPUs (Intel Xeon).", "r²SCAN single point with band energies (11 atoms, 360 k-points, bands at 264 k-points): 15 s on 16 vCPUs (Intel Xeon).", "Together these used 28 vCPU-minutes."]}}